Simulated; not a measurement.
{"reaction": "[InMe2(OAc)]2 → 2 InMe2(OAc)", "what": "Splitting the dimer of (acetato)dimethylindium, in the gas", "ligands": {"Me": "methyl", "OAc": "acetato"}, "about": "Each species is calculated as one uncharged molecule in vacuum, in its lowest form found, whatever its form in a real solid, liquid or vapour. Molecules are chosen to fill series, and some have never been made.", "series": ["Splitting the dimer of MMe2(OAc), in the gas", "Splitting the dimer of InMe2Z, in the gas"], "method": {"program": "The DFT code, in Gaussian basis sets, with all electrons and scalar relativity (X2C).", "structures": "Shapes, conformers and spins were searched with the learned potential OrbMol-v2. The lowest few of each spin were then relaxed in PBE0-D3(BJ), which also gave the harmonic vibrations. That used x2c-TZVPPall on C and H, and the energies' basis on other atoms.", "energies": "Single points on those structures, each with a search for lower electronic states, in x2c-TZVPPall (quadruple zeta from K on) with added diffuse functions, and with no counterpoise correction. Open shells are unrestricted, and so is a singlet where that lowers it. Each species has the spin that is lowest in ωB97M-V, which is the main method. ωB97M(2) is a double hybrid.", "CCSD(T)": "On restricted Hartree–Fock orbitals, in x2c-TZVPPall, plus MP2's change on going to x2c-QZVPPall with added diffuse functions. Hf to Hg instead have cc-pwCVTZ-PP and cc-pwCVQZ-PP, with core potentials. The valence is correlated, with any shells just under it, and the rest is frozen. It isn't extrapolated to a complete basis.", "thermal_terms": "An ideal gas at 1 bar, of rigid rotors with PBE0-D3(BJ)'s unscaled harmonic vibrations. The entropy of modes under about 100 cm⁻¹ is damped by Grimme's formula. Only one conformer counts, so entropies and free energies of floppy molecules are rough. All the methods share these terms, and the spin–orbit shift.", "charges_and_bond_orders": "Intrinsic charges and spin populations come from the DFT code's own form of intrinsic atomic orbitals, and bond orders are Wiberg–Mayer indices in similar orbitals.", "spin_orbit_coupling": "Its shift is that of self-consistent two-component PBE0, in a triple-zeta basis with spin–orbit core potentials on heavy atoms. A light degenerate radical has its first-order lowering instead, and a free F, Cl or Br atom has its hydride's shift plus that lowering (an atom's from the DFT code's built-in PBE atom)."}, "check_against_measurements": "This reaction counts as unchecked, as the check had too few cases like it. On 20 measured enthalpies of splitting dimers (halides of Li, Na, K, Al, Ga, In, Sn and Fe, and Al2Me6), ωB97M-V is off by a mean of 5 kJ/mol (3.1%), and passes the marks that were set beforehand.", "check_of_the_search": "Of 139 random reactions that were searched again, with 2.5 times the effort and other random starts, 0 of 263 species and 2 of 32 saddles came out over 4 kJ/mol lower. The largest fall in a barrier was 41 kJ/mol (13%). The reaction enthalpies moved by a mean of 0.1 kJ/mol (0.04%). That leaves out 1 whose repeat hadn't ended.", "products_less_reactants": {"enthalpy_at_298_K_kJ_per_mol": {"ωB97M-V": 90.9, "PBE0-D3(BJ)": 84.3, "r²SCAN-D4": 87.1, "ωB97M(2)": 86.8, "CCSD(T)": 90.3}, "agreement": "The 5 values agree on its sign. They span 7 kJ/mol, or 7% of ωB97M-V's.", "its_parts_kJ_per_mol": {"ωB97M-V electronic energy": 96.0, "spin–orbit shift": -0.1, "PBE0-D3(BJ) zero-point energy": -3.9, "heating to 298 K": -1.1}, "PBE0-D3(BJ)_entropy_at_298_K_J_per_mol_K": 195, "ωB97M-V_Gibbs_energy_at_1_bar_kJ_per_mol": {"298 K": 33, "500 K": -9, "700 K": -50}, "D3(BJ)_dispersion's_part_of_PBE0's_value_kJ_per_mol": 27.2}, "ceilings_on_the_rate": {"method": "A rough ceiling, as no path was searched: the equilibrium constant, times the rate at which the two products would rejoin if every collision of hard spheres 5 Å across did so, and at most kT/h. A barrier to rejoining, a change of spin or the need to line up makes the real rate lower, perhaps by powers of ten. It's the forward rate alone, in the high-pressure limit, so a small molecule at a reactor's pressure can be far slower, and a surface far faster. The rates aren't checked against measurements, and an error of 10 kJ/mol changes one 8-fold at 300 °C. The methods share their entropies, whose error can be tenfold too, and isn't in the spread.", "200 °C": {"log10_of_the_rate_per_s": {"ωB97M-V": 9.7, "PBE0-D3(BJ)": 10.4, "r²SCAN-D4": 10.1, "ωB97M(2)": 10.1, "CCSD(T)": 9.7}, "spread_across_methods_in_powers_of_ten": 0.7, "in_ωB97M-V": {"set_by": "the products' parting", "ΔH_kJ_per_mol": 88, "log10_of_the_prefactor_of_exp(−ΔH/RT)_per_s": 19.4}}, "300 °C": {"log10_of_the_rate_per_s": {"ωB97M-V": 11.4, "PBE0-D3(BJ)": 12.0, "r²SCAN-D4": 11.8, "ωB97M(2)": 11.8, "CCSD(T)": 11.5}, "spread_across_methods_in_powers_of_ten": 0.6, "in_ωB97M-V": {"set_by": "the products' parting", "ΔH_kJ_per_mol": 86, "log10_of_the_prefactor_of_exp(−ΔH/RT)_per_s": 19.3}}, "400 °C": {"log10_of_the_rate_per_s": {"ωB97M-V": 12.7, "PBE0-D3(BJ)": 13.1, "r²SCAN-D4": 12.9, "ωB97M(2)": 13.0, "CCSD(T)": 12.7}, "spread_across_methods_in_powers_of_ten": 0.5, "at the cap that kT/h sets": ["PBE0-D3(BJ)"], "in_ωB97M-V": {"set_by": "the products' parting", "ΔH_kJ_per_mol": 85, "log10_of_the_prefactor_of_exp(−ΔH/RT)_per_s": 19.2}}}, "species": [{"species": "[InMe2(OAc)]2", "name": "(acetato)dimethylindium dimer", "formula": "C8H18In2O4", "spin": "singlet", "starts_relaxed": {"by the learned potential": 72, "by DFT, until clearly higher": 3}, "in_PBE0-D3(BJ)": {"bonds_to_the_centre": [{"ligand": "Me", "count": 4, "distances_Å": {"In–C": 2.131}, "bond_order": 0.86, "relaxed_force_constant_N_per_m": 205, "ligand's_intrinsic_charge_e": -0.3}, {"ligand": "OAc", "count": 1, "binds": "bridging", "distances_Å": {"In–O": [2.225, 2.305, 2.534]}, "sum_of_those_bonds'_orders": 0.81, "ligand's_intrinsic_charge_e": -0.46}, {"ligand": "OAc", "count": 1, "binds": "bridging", "distances_Å": {"In–O": [2.162, 2.269]}, "sum_of_those_bonds'_orders": 0.75, "ligand's_intrinsic_charge_e": -0.5}], "angles_degrees": {"C–In–C": [149], "C–In–O": [94, 96, 98, 104, 106], "O–In–O": [53, 82, 135]}, "distance_between_the_centres_Å": 3.984, "bond_order_between_the_centres": 0.0, "centre's_charge_e": {"intrinsic": 1.09, "Bader": 1.49}, "dipole_moment_D": 1.75, "highest_filled_level_eV": -7.32, "orbital_gap_eV": 6.78, "zero_point_energy_kJ_per_mol": 645.9, "entropy_at_298_K_J_per_mol_K": 698, "strongest_harmonic_infrared_bands_[cm⁻¹,km/mol]": [[741, 192], [1427, 369], [1495, 216], [1633, 546], [1710, 415]], "atoms_Å": "In 0.000 0.000 0.000; C -1.487 1.486 0.351; H -1.136 2.224 1.072; H -2.404 1.029 0.723; H -1.703 1.990 -0.592; C 1.273 -1.520 0.774; H 2.080 -1.074 1.355; H 1.706 -2.067 -0.064; H 0.721 -2.218 1.401; O -0.088 -0.445 -2.260; C -1.062 -1.304 -2.238; C -1.483 -1.919 -3.537; O -1.600 -1.579 -1.170; H -2.328 -2.584 -3.382; H -1.748 -1.135 -4.248; H -0.650 -2.480 -3.966; In 1.497 0.189 -3.688; C 0.442 0.590 -5.505; H 0.210 -0.328 -6.046; H 1.044 1.228 -6.152; H -0.485 1.112 -5.271; C 3.158 -0.923 -2.932; H 2.952 -1.993 -2.971; H 3.320 -0.632 -1.895; H 4.063 -0.724 -3.505; O 1.606 2.150 -2.783; C 1.724 2.340 -1.537; C 2.003 3.746 -1.085; O 1.613 1.449 -0.667; H 2.743 3.737 -0.286; H 2.329 4.372 -1.911; H 1.080 4.157 -0.669"}}, {"species": "InMe2(OAc)", "name": "(acetato)dimethylindium", "formula": "C4H9InO2", "spin": "singlet", "starts_relaxed": {"by the learned potential": 24, "by DFT, until clearly higher": 1}, "in_PBE0-D3(BJ)": {"bonds_to_the_centre": [{"ligand": "Me", "count": 2, "distances_Å": {"In–C": 2.135}, "bond_order": 0.86, "relaxed_force_constant_N_per_m": 202, "ligand's_intrinsic_charge_e": -0.3}, {"ligand": "OAc", "count": 1, "binds": "by 2 of its 2 possible donor atoms", "distances_Å": {"In–O": [2.242, 2.244]}, "sum_of_those_bonds'_orders": 0.69, "ligand's_intrinsic_charge_e": -0.53}], "angles_degrees": {"C–In–C": [142], "C–In–O": [106, 107], "O–In–O": [59]}, "centre's_charge_e": {"intrinsic": 1.13, "Bader": 1.43}, "dipole_moment_D": 0.51, "highest_filled_level_eV": -7.59, "orbital_gap_eV": 7.1, "zero_point_energy_kJ_per_mol": 321.0, "entropy_at_298_K_J_per_mol_K": 447, "strongest_harmonic_infrared_bands_[cm⁻¹,km/mol]": [[708, 110], [748, 51], [1451, 59], [1514, 273], [1598, 248]], "atoms_Å": "In 0.000 0.000 0.000; C 1.141 -0.028 -1.805; H 1.861 0.791 -1.784; H 0.469 0.122 -2.649; H 1.677 -0.967 -1.934; C -0.195 -1.011 1.870; H 0.715 -0.900 2.459; H -1.029 -0.576 2.420; H -0.382 -2.074 1.719; O -0.572 2.140 0.357; C -1.725 1.924 -0.112; C -2.737 3.025 -0.147; O -2.037 0.772 -0.532; H -2.247 3.995 -0.167; H -3.342 2.962 0.760; H -3.400 2.903 -1.001"}}], "notes_on_the_results": {"remarks": ["The dimer is bridged by 2 OAc."]}, "run_times": ["search over shapes, conformers and spins, with the learned potential OrbMol-v2, 2 runs (16 to 32 atoms): 72 to 608 s each on 4 vCPUs (AMD EPYC).", "PBE0-D3(BJ) relaxations and vibrations, in the DFT code (32 atoms): 1,487 s on 16 vCPUs (AMD EPYC).", "single points in four functionals, with PBE0's charges and bond orders, in the DFT code (32 atoms): 425 s on 16 vCPUs (Intel Xeon).", "PBE0-D3(BJ) relaxations and vibrations, in the DFT code (16 atoms): 171 s on 8 vCPUs (AMD EPYC).", "single points in four functionals, with PBE0's charges and bond orders, in the DFT code (16 atoms): 103 s on 8 vCPUs (AMD EPYC).", "PBE0 single points without and with spin–orbit coupling, in the DFT code (32 atoms): 43 s on 16 vCPUs (AMD EPYC).", "CCSD(T) in a triple-zeta basis, and MP2 in a quadruple-zeta one, in the DFT code (32 atoms): 76 s on one H200.", "PBE0 single points without and with spin–orbit coupling, in the DFT code (16 atoms): 14 s on 4 vCPUs (AMD EPYC).", "CCSD(T) in a triple-zeta basis, and MP2 in a quadruple-zeta one, in the DFT code (16 atoms): 305 s on 16 vCPUs (Intel Xeon)."]}